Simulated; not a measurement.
{"series": "AlN with n Ca on cation sites and n Si on cation sites, in a cell of 48 formula units, as a film at +1% strain", "what_changes": "the number n", "about": "These values are gathered from the members' own records, and the series may have further members that aren't given here. A pair of members is compared in the methods that have both. The methods disagree on it if two put it in opposite orders, each by more than any stated margin, and it's otherwise too close to tell if one is within that margin. Signs are counted likewise. A percentage is null where the mean size is within the margin. Agreement between methods doesn't show that they're right.", "quantities": [{"quantity": "the wurtzite phase's gap, in eV", "methods_and_checks": ["DFT, from structures that the learned potential PET-MAD proposed. Each semilocal functional has its own relaxations, and any other method is a single point on those of r²SCAN+rVV10. A film is a bulk cell, strained from its own composition's stress-free wurtzite phase. The gap counts a defect's level. The nearest checks against measurements follow. The HSE06 gap, against AlScN, AlBN, AlYN and ZnMgO films: 12% off on 13 values (mark 10%); the changes are 39% off; 7 of 8 go the right way. This missed our marks."], "members": [{"member": "n = 0 (Al48N48)", "r²SCAN+rVV10": 4.68, "r²SCAN": 4.69, "PBEsol": 3.91, "LDA": 4.21, "HSE06": 5.41, "G₀W₀@r²SCAN": 6.19}, {"member": "n = 4 (Al40Ca4Si4N48)", "r²SCAN+rVV10": 3.51, "r²SCAN": 3.52, "PBEsol": 2.88, "LDA": 3.11, "HSE06": 4.3}, {"member": "n = 8 (Al32Ca8Si8N48)", "r²SCAN+rVV10": 2.83, "r²SCAN": 2.83, "PBEsol": 2.28, "LDA": 2.48, "HSE06": 3.59}], "agreement": {"margin": 0.03, "all methods": {"on_each_member's_sign": {"agree": 3, "disagree": 0}, "on_each_pair's_order": {"agree": 3, "disagree": 0}}, "r²SCAN against r²SCAN+rVV10": {"on_each_member's_sign": {"agree": 3, "disagree": 0}, "on_each_pair's_order": {"agree": 3, "disagree": 0}, "mean_difference": 0.00667, "mean_absolute_difference_as_percent_of_the_mean_size": 0.2, "mean_absolute_difference_in_changes_between_members_as_percent_of_their_mean_size": 0.5}, "PBEsol against r²SCAN+rVV10": {"on_each_member's_sign": {"agree": 3, "disagree": 0}, "on_each_pair's_order": {"agree": 3, "disagree": 0}, "mean_difference": -0.65, "mean_absolute_difference_as_percent_of_the_mean_size": 17.7, "mean_absolute_difference_in_changes_between_members_as_percent_of_their_mean_size": 11.9}, "LDA against r²SCAN+rVV10": {"on_each_member's_sign": {"agree": 3, "disagree": 0}, "on_each_pair's_order": {"agree": 3, "disagree": 0}, "mean_difference": -0.407, "mean_absolute_difference_as_percent_of_the_mean_size": 11.1, "mean_absolute_difference_in_changes_between_members_as_percent_of_their_mean_size": 6.5}, "HSE06 against r²SCAN+rVV10": {"on_each_member's_sign": {"agree": 3, "disagree": 0}, "on_each_pair's_order": {"agree": 3, "disagree": 0}, "mean_difference": 0.76, "mean_absolute_difference_as_percent_of_the_mean_size": 20.7, "mean_absolute_difference_in_changes_between_members_as_percent_of_their_mean_size": 3.2}}}, {"quantity": "the barrier to uniform reversal by the layered hexagonal structure, in meV per formula unit", "methods_and_checks": ["DFT, from structures that the learned potential PET-MAD proposed. Each semilocal functional has its own relaxations, and any other method is a single point on those of r²SCAN+rVV10. A film is a bulk cell, strained from its own composition's stress-free wurtzite phase. A barrier is its top over the starting state, so it leaves out the larger climb from any lower structure on the way. Barriers have no measured values. The nearest checks against measurements follow, for r²SCAN+rVV10. The steepest slope of a uniform reversal's energy against its polarisation, in stress-free cells, against alloy films' coercive fields: 4.0 times as large on 9 values (mark 50%). This missed our marks. In clamped AlScN it's 6 times. Films switch by nuclei and moving walls. That slope's relative changes, against those of coercive fields: the changes are 39% off; 12 of 14 go the right way. This met our marks."], "members": [{"member": "n = 0 (Al48N48)", "r²SCAN+rVV10": 356.3, "r²SCAN": 363.1, "PBEsol": 321.0, "LDA": 325.9, "HSE06": 353.6, "RPA@r²SCAN": 359.3}, {"member": "n = 4 (Al40Ca4Si4N48)", "r²SCAN+rVV10": 391.7, "r²SCAN": 398.2, "PBEsol": 345.5, "LDA": 348.9, "HSE06": 389.1}, {"member": "n = 8 (Al32Ca8Si8N48)", "r²SCAN+rVV10": 425.3, "r²SCAN": 429.2, "PBEsol": 377.4, "LDA": 380.9, "HSE06": 425.6}], "agreement": {"margin": 2.0, "all methods": {"on_each_member's_sign": {"agree": 3, "disagree": 0}, "on_each_pair's_order": {"agree": 3, "disagree": 0}}, "r²SCAN against r²SCAN+rVV10": {"on_each_member's_sign": {"agree": 3, "disagree": 0}, "on_each_pair's_order": {"agree": 3, "disagree": 0}, "mean_difference": 5.73, "mean_absolute_difference_as_percent_of_the_mean_size": 1.5, "mean_absolute_difference_in_changes_between_members_as_percent_of_their_mean_size": 4.2}, "PBEsol against r²SCAN+rVV10": {"on_each_member's_sign": {"agree": 3, "disagree": 0}, "on_each_pair's_order": {"agree": 3, "disagree": 0}, "mean_difference": -43.1, "mean_absolute_difference_as_percent_of_the_mean_size": 11.0, "mean_absolute_difference_in_changes_between_members_as_percent_of_their_mean_size": 18.3}, "LDA against r²SCAN+rVV10": {"on_each_member's_sign": {"agree": 3, "disagree": 0}, "on_each_pair's_order": {"agree": 3, "disagree": 0}, "mean_difference": -39.2, "mean_absolute_difference_as_percent_of_the_mean_size": 10.0, "mean_absolute_difference_in_changes_between_members_as_percent_of_their_mean_size": 20.3}, "HSE06 against r²SCAN+rVV10": {"on_each_member's_sign": {"agree": 3, "disagree": 0}, "on_each_pair's_order": {"agree": 3, "disagree": 0}, "mean_difference": -1.67, "mean_absolute_difference_as_percent_of_the_mean_size": 0.5, "mean_absolute_difference_in_changes_between_members_as_percent_of_their_mean_size": 4.3}}}, {"quantity": "the barrier on the lowest free path found, in meV per formula unit", "methods_and_checks": ["DFT, from structures that the learned potential PET-MAD proposed. Each semilocal functional has its own relaxations, and any other method is a single point on those of r²SCAN+rVV10. A film is a bulk cell, strained from its own composition's stress-free wurtzite phase. A barrier is its top over the starting state, so it leaves out the larger climb from any lower structure on the way. On a free path the rows of atoms needn't reverse in step, so its barrier depends on the cell's size. The main method is r²SCAN+rVV10. The other methods have only the saddle that is highest in the main one. Barriers have no measured values. The nearest checks against measurements follow, for r²SCAN+rVV10. The steepest slope of a uniform reversal's energy against its polarisation, in stress-free cells, against alloy films' coercive fields: 4.0 times as large on 9 values (mark 50%). This missed our marks. In clamped AlScN it's 6 times. Films switch by nuclei and moving walls. That slope's relative changes, against those of coercive fields: the changes are 39% off; 12 of 14 go the right way. This met our marks."], "members": [{"member": "n = 0 (Al48N48)", "r²SCAN+rVV10": 91.8, "r²SCAN": 88.4, "PBEsol": 89.2, "LDA": 92.5, "HSE06": 89.1}, {"member": "n = 4 (Al40Ca4Si4N48)", "r²SCAN+rVV10": 77.4, "r²SCAN": 74.7, "PBEsol": 73.5, "LDA": 76.3, "HSE06": 74.4}, {"member": "n = 8 (Al32Ca8Si8N48)", "r²SCAN+rVV10": 67.2, "r²SCAN": 67.1, "PBEsol": 63.2, "LDA": 63.6, "HSE06": 68.0}], "agreement": {"margin": 2.0, "all methods": {"on_each_member's_sign": {"agree": 3, "disagree": 0}, "on_each_pair's_order": {"agree": 3, "disagree": 0}}, "r²SCAN against r²SCAN+rVV10": {"on_each_member's_sign": {"agree": 3, "disagree": 0}, "on_each_pair's_order": {"agree": 3, "disagree": 0}, "mean_difference": -2.07, "mean_absolute_difference_as_percent_of_the_mean_size": 2.6, "mean_absolute_difference_in_changes_between_members_as_percent_of_their_mean_size": 13.4}, "PBEsol against r²SCAN+rVV10": {"on_each_member's_sign": {"agree": 3, "disagree": 0}, "on_each_pair's_order": {"agree": 3, "disagree": 0}, "mean_difference": -3.5, "mean_absolute_difference_as_percent_of_the_mean_size": 4.4, "mean_absolute_difference_in_changes_between_members_as_percent_of_their_mean_size": 5.7}, "LDA against r²SCAN+rVV10": {"on_each_member's_sign": {"agree": 3, "disagree": 0}, "on_each_pair's_order": {"agree": 3, "disagree": 0}, "mean_difference": -1.33, "mean_absolute_difference_as_percent_of_the_mean_size": 2.3, "mean_absolute_difference_in_changes_between_members_as_percent_of_their_mean_size": 17.5}, "HSE06 against r²SCAN+rVV10": {"on_each_member's_sign": {"agree": 3, "disagree": 0}, "on_each_pair's_order": {"agree": 3, "disagree": 0}, "mean_difference": -1.63, "mean_absolute_difference_as_percent_of_the_mean_size": 2.7, "mean_absolute_difference_in_changes_between_members_as_percent_of_their_mean_size": 15.4}}}, {"quantity": "the polarisation that reverses by the layered hexagonal structure, in μC/cm²", "methods_and_checks": ["DFT, from structures that the learned potential PET-MAD proposed. Each semilocal functional has its own relaxations, and any other method is a single point on those of r²SCAN+rVV10. A film is a bulk cell, strained from its own composition's stress-free wurtzite phase. The nearest checks against measurements follow, for r²SCAN+rVV10. The polarisation, against the remanent one of AlScN, AlBN, AlYN, AlGdN, GaScN and ZnMgO films: 7% off on 15 values (mark 10%); the changes are 37% off; 6 of 6 go the right way. This met our marks."], "members": [{"member": "n = 0 (Al48N48)", "r²SCAN+rVV10": 130.3, "r²SCAN": 130.0, "PBEsol": 128.9, "LDA": 131.0}, {"member": "n = 4 (Al40Ca4Si4N48)", "r²SCAN+rVV10": 128.1, "r²SCAN": 128.0, "PBEsol": 126.8, "LDA": 128.8}, {"member": "n = 8 (Al32Ca8Si8N48)", "r²SCAN+rVV10": 123.1, "r²SCAN": 122.8, "PBEsol": 122.1, "LDA": 123.8}], "agreement": {"margin": 0.3, "all methods": {"on_each_member's_sign": {"agree": 3, "disagree": 0}, "on_each_pair's_order": {"agree": 3, "disagree": 0}}, "r²SCAN against r²SCAN+rVV10": {"on_each_member's_sign": {"agree": 3, "disagree": 0}, "on_each_pair's_order": {"agree": 3, "disagree": 0}, "mean_difference": -0.233, "mean_absolute_difference_as_percent_of_the_mean_size": 0.2, "mean_absolute_difference_in_changes_between_members_as_percent_of_their_mean_size": 2.8}, "PBEsol against r²SCAN+rVV10": {"on_each_member's_sign": {"agree": 3, "disagree": 0}, "on_each_pair's_order": {"agree": 3, "disagree": 0}, "mean_difference": -1.23, "mean_absolute_difference_as_percent_of_the_mean_size": 1.0, "mean_absolute_difference_in_changes_between_members_as_percent_of_their_mean_size": 5.6}, "LDA against r²SCAN+rVV10": {"on_each_member's_sign": {"agree": 3, "disagree": 0}, "on_each_pair's_order": {"agree": 3, "disagree": 0}, "mean_difference": 0.7, "mean_absolute_difference_as_percent_of_the_mean_size": 0.6, "mean_absolute_difference_in_changes_between_members_as_percent_of_their_mean_size": 0.0}}}]}